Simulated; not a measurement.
{"series": "H, at the dangling bond that H172 leaves in a stack of Si₃N₄ on the polar faces of Al₀.₂₅Ga₀.₇₅N, and in stacks of the same bonding, by the channel's share of Al", "what_changes": "the channel's share of Al", "about": "These values are gathered from the members' own records, and the series may have further members that aren't given here. A pair of members is compared in the methods that have both. The methods disagree on it if two put it in opposite orders, each by more than any stated margin, and it's otherwise too close to tell if one is within that margin. Signs are counted likewise. A percentage is null where the mean size is within the margin. Agreement between methods doesn't show that they're right.", "quantities": [{"quantity": "the binding energy against the free atoms or radicals, in eV, with the Fermi level at mid-gap in the material that each member names", "methods_and_checks": [{"for": ["0%: a dangling bond on N, backed by two Si, with GaN"], "about": "Plane-wave PAW DFT, with waves that fade out about a cutoff of 510 eV and end at 561, the one k-point (¼, ¼, ¼) and 0.01 eV of Gaussian smearing. The meta-GGA r²SCAN and the screened hybrid HSE06 each relaxed all the atoms, at a fixed lattice. The learned potential PET-MAD proposed the forms. Each defect is in its lowest held charge, and a group such as OH is whole unless a note says otherwise. A layer's band edges are calculated apart, in the same functional on a k-mesh, and lined up by the potential at its inner atoms. They are the bulk material's, and lack a thin layer's confinement, though a monolayer's are those of the lone sheet. A crystal's have r²SCAN's shift from spin–orbit coupling, which nothing else has, and a glass's lie in the tails of its bands. Against 10 measured activation energies of H₂'s reaction with dangling bonds and of the H's loss, with zero-point terms, HSE06 was 0.35 eV off on average (16% of their size). That missed our marks, but beat predicting no change between like cases. The others' mean misses were: HISS 0.36 eV (17%), r²SCAN 0.39 eV (18%). At the Si and Ge of a channel, its barriers counted from H₂ in the gas were on average 0.33 eV too low (21%), and its energies to free an H atom 0.48 eV too high (18%). Some of the measured barriers count from H₂ dissolved in the oxide, which could move that first error by 0.1 eV (6%) either way. Those are all in Si, SiGe, SiC or SiO₂, and no other material's, passivant's or step's energy was checked. r²SCAN's anharmonic X–H stretches were on average 2.6% from 12 measured ones, some of them on free surfaces. That failed our check, as it did no better between like cases than predicting no change. Against 10 measured levels of dangling bonds at Si and SiC under SiO₂, HSE06 was 0.58 eV off on average (28% of the gap). That failed our check, as it did no better between like cases than predicting no change. On Si its +1/0 levels were on average 0.31 eV too low (28%), and its 0/−1 levels 0.13 eV too high (12%). On SiC those of a C adatom over a second-layer C, which may not be the measured centre, were 2.01 eV too high (62%). On the hollow site, which was tried afterwards, its +1/0 level was 0.43 eV too low (13%), and its 0/−1 level 0.92 eV too high (28%). Against 46 measured levels of main-group defects in bulk crystals, placed in the middle of such stacks' channels, HSE06 gave a value for 43, and was 0.13 eV off on average (7% of the gap). That missed our marks, but beat predicting no change between like cases. Against 24 measured levels of transition metals placed likewise, HSE06 was 0.18 eV off on average (13% of the gap). That passed our check. Against 9 measured levels in insulators, which are less surely assigned, HSE06 gave a value for 7, and was 0.54 eV off on average (8% of the insulator's calculated gap), mostly too low. That missed our marks, but beat predicting no change between like cases. Against 36 measured valence offsets at insulators, HSE06 was 0.73 eV off on average (36% of their size), mostly too low. That missed our marks, but beat predicting no change between like cases. HSE06's isotropic hyperfine couplings were a median of 22% from 9 measured ones. That missed our marks, but beat predicting no change between like cases. For Si₃N₄ on the polar faces of GaN, the HSE06 barrier for holes from amorphous Si₃N₄ into GaN, at its (0001) face, is 0.10 eV (23%) over the median of 4 laboratories' measurements, which span 1.6 eV. For Si₃N₄ on the polar faces of GaN, the HSE06 barrier for holes from GaN into amorphous Si₃N₄, at its (000-1) face, is 0.51 eV (11% of the latter layer's calculated gap) under the median of 2 laboratories' measurements. At the nitride's K centre (a dangling bond on Si with three N behind it), HSE06 had the neutral's spin on that Si, as measured, at 6 of 6 sites, and the measured negative U at 2 of 6 sites (with no value at 1). The mean of its two levels was 1.22 eV too low (27% of the gap). This is no independent check. "}, {"for": ["25%: a dangling bond on N, backed by two Si, with Al₀.₂₅Ga₀.₇₅N"], "about": "Plane-wave PAW DFT, with waves that fade out about a cutoff of 510 eV and end at 561, the one k-point (¼, ¼, ¼) and 0.01 eV of Gaussian smearing. The meta-GGA r²SCAN and the screened hybrid HSE06 each relaxed all the atoms, at a fixed lattice. The learned potential PET-MAD proposed the forms. Each defect is in its lowest held charge, and a group such as OH is whole unless a note says otherwise. A layer's band edges are calculated apart, in the same functional on a k-mesh, and lined up by the potential at its inner atoms. They are the bulk material's, and lack a thin layer's confinement, though a monolayer's are those of the lone sheet. A crystal's have r²SCAN's shift from spin–orbit coupling, which nothing else has, and a glass's lie in the tails of its bands. Against 10 measured activation energies of H₂'s reaction with dangling bonds and of the H's loss, with zero-point terms, HSE06 was 0.35 eV off on average (16% of their size). That missed our marks, but beat predicting no change between like cases. The others' mean misses were: HISS 0.36 eV (17%), r²SCAN 0.39 eV (18%). At the Si and Ge of a channel, its barriers counted from H₂ in the gas were on average 0.33 eV too low (21%), and its energies to free an H atom 0.48 eV too high (18%). Some of the measured barriers count from H₂ dissolved in the oxide, which could move that first error by 0.1 eV (6%) either way. Those are all in Si, SiGe, SiC or SiO₂, and no other material's, passivant's or step's energy was checked. r²SCAN's anharmonic X–H stretches were on average 2.6% from 12 measured ones, some of them on free surfaces. That failed our check, as it did no better between like cases than predicting no change. Against 10 measured levels of dangling bonds at Si and SiC under SiO₂, HSE06 was 0.58 eV off on average (28% of the gap). That failed our check, as it did no better between like cases than predicting no change. On Si its +1/0 levels were on average 0.31 eV too low (28%), and its 0/−1 levels 0.13 eV too high (12%). On SiC those of a C adatom over a second-layer C, which may not be the measured centre, were 2.01 eV too high (62%). On the hollow site, which was tried afterwards, its +1/0 level was 0.43 eV too low (13%), and its 0/−1 level 0.92 eV too high (28%). Against 46 measured levels of main-group defects in bulk crystals, placed in the middle of such stacks' channels, HSE06 gave a value for 43, and was 0.13 eV off on average (7% of the gap). That missed our marks, but beat predicting no change between like cases. Against 24 measured levels of transition metals placed likewise, HSE06 was 0.18 eV off on average (13% of the gap). That passed our check. Against 9 measured levels in insulators, which are less surely assigned, HSE06 gave a value for 7, and was 0.54 eV off on average (8% of the insulator's calculated gap), mostly too low. That missed our marks, but beat predicting no change between like cases. Against 36 measured valence offsets at insulators, HSE06 was 0.73 eV off on average (36% of their size), mostly too low. That missed our marks, but beat predicting no change between like cases. HSE06's isotropic hyperfine couplings were a median of 22% from 9 measured ones. That missed our marks, but beat predicting no change between like cases. For Si₃N₄ on the polar faces of Al₀.₂₅Ga₀.₇₅N, the HSE06 barrier for holes from Al₀.₂₅Ga₀.₇₅N into amorphous Si₃N₄, at its (0001) face, is 0.83 eV (19% of the latter layer's calculated gap) under one laboratory's measurement. For Si₃N₄ on the polar faces of Al₀.₂₅Ga₀.₇₅N, the HSE06 barrier for electrons from Al₀.₂₅Ga₀.₇₅N into amorphous Si₃N₄, at its (0001) face, is 0.70 eV (94%) over one laboratory's measurement. At the nitride's K centre (a dangling bond on Si with three N behind it), HSE06 had the neutral's spin on that Si, as measured, at 6 of 6 sites, and the measured negative U at 2 of 6 sites (with no value at 1). The mean of its two levels was 1.22 eV too low (27% of the gap). This is no independent check. "}], "members": [{"member": "0%: a dangling bond on N, backed by two Si, with GaN", "note": "At the valence edge the capped site is only metastable, as HSE06 puts it 2.56 eV over the bare defect and a separate proton. The energies given are the capped site's, and no form with the H as a proton beside the bare defect is counted. Bare: In HSE06's charge +1 every held start rebonded, so that the defect left the site at which it was made, or spread into the glass. A level to a charge that stayed includes that rearrangement, which needn't be undone when the carrier returns. Bare: In HSE06's charge +1 the defect's rebonding has left Si221 short of a bond, about 4 Å away and 1.0 Å into the amorphous Si₃N₄ from interface 2, the N face, (000-1), of GaN under Si₃N₄. A carrier on such an atom counts as staying at the defect, but the place given and the model of the images don't follow it there. ", "HSE06": 4.42, "HISS": 4.51, "r²SCAN": 4.26}, {"member": "25%: a dangling bond on N, backed by two Si, with Al₀.₂₅Ga₀.₇₅N", "note": "At the valence edge the capped site is only metastable, as HSE06 puts it 1.62 eV over the bare defect and a separate proton. The energies given are the capped site's, and no form with the H as a proton beside the bare defect is counted. Bare: In HSE06's charge +1 every held start rebonded, so that the defect left the site at which it was made, or spread into the glass. A level to a charge that stayed includes that rearrangement, which needn't be undone when the carrier returns. Bare: In HSE06's charge +1 the defect's rebonding has left Si221 short of a bond, about 4 Å away and 1.0 Å into the amorphous Si₃N₄ from interface 2, the N face, (000-1), of Al₀.₂₅Ga₀.₇₅N under Si₃N₄. A carrier on such an atom counts as staying at the defect, but the place given and the model of the images don't follow it there. ", "HSE06": 4.41, "HISS": 4.51, "r²SCAN": 4.26}], "agreement": {"margin": 0.05, "all methods": {"on_each_member's_sign": {"agree": 2, "disagree": 0}, "on_each_pair's_order": {"agree": 0, "disagree": 0, "too_close_to_tell": 1}}, "HISS against HSE06": {"on_each_member's_sign": {"agree": 2, "disagree": 0}, "on_each_pair's_order": {"agree": 0, "disagree": 0, "too_close_to_tell": 1}, "mean_difference": 0.095, "mean_absolute_difference_as_percent_of_the_mean_size": 2.2, "mean_absolute_difference_in_changes_between_members_as_percent_of_their_mean_size": null}, "r²SCAN against HSE06": {"on_each_member's_sign": {"agree": 2, "disagree": 0}, "on_each_pair's_order": {"agree": 0, "disagree": 0, "too_close_to_tell": 1}, "mean_difference": -0.155, "mean_absolute_difference_as_percent_of_the_mean_size": 3.5, "mean_absolute_difference_in_changes_between_members_as_percent_of_their_mean_size": null}}}, {"quantity": "the energy that passivation takes up, in eV, with atoms exchanged with their elements and the Fermi level at mid-gap in the material that each member names", "methods_and_checks": [{"for": ["0%: a dangling bond on N, backed by two Si, with GaN"], "about": "Plane-wave PAW DFT, with waves that fade out about a cutoff of 510 eV and end at 561, the one k-point (¼, ¼, ¼) and 0.01 eV of Gaussian smearing. The meta-GGA r²SCAN and the screened hybrid HSE06 each relaxed all the atoms, at a fixed lattice. The learned potential PET-MAD proposed the forms. Each defect is in its lowest held charge, and a group such as OH is whole unless a note says otherwise. A layer's band edges are calculated apart, in the same functional on a k-mesh, and lined up by the potential at its inner atoms. They are the bulk material's, and lack a thin layer's confinement, though a monolayer's are those of the lone sheet. A crystal's have r²SCAN's shift from spin–orbit coupling, which nothing else has, and a glass's lie in the tails of its bands. Against 10 measured activation energies of H₂'s reaction with dangling bonds and of the H's loss, with zero-point terms, HSE06 was 0.35 eV off on average (16% of their size). That missed our marks, but beat predicting no change between like cases. The others' mean misses were: HISS 0.36 eV (17%), r²SCAN 0.39 eV (18%). At the Si and Ge of a channel, its barriers counted from H₂ in the gas were on average 0.33 eV too low (21%), and its energies to free an H atom 0.48 eV too high (18%). Some of the measured barriers count from H₂ dissolved in the oxide, which could move that first error by 0.1 eV (6%) either way. Those are all in Si, SiGe, SiC or SiO₂, and no other material's, passivant's or step's energy was checked. r²SCAN's anharmonic X–H stretches were on average 2.6% from 12 measured ones, some of them on free surfaces. That failed our check, as it did no better between like cases than predicting no change. Against 10 measured levels of dangling bonds at Si and SiC under SiO₂, HSE06 was 0.58 eV off on average (28% of the gap). That failed our check, as it did no better between like cases than predicting no change. On Si its +1/0 levels were on average 0.31 eV too low (28%), and its 0/−1 levels 0.13 eV too high (12%). On SiC those of a C adatom over a second-layer C, which may not be the measured centre, were 2.01 eV too high (62%). On the hollow site, which was tried afterwards, its +1/0 level was 0.43 eV too low (13%), and its 0/−1 level 0.92 eV too high (28%). Against 46 measured levels of main-group defects in bulk crystals, placed in the middle of such stacks' channels, HSE06 gave a value for 43, and was 0.13 eV off on average (7% of the gap). That missed our marks, but beat predicting no change between like cases. Against 24 measured levels of transition metals placed likewise, HSE06 was 0.18 eV off on average (13% of the gap). That passed our check. Against 9 measured levels in insulators, which are less surely assigned, HSE06 gave a value for 7, and was 0.54 eV off on average (8% of the insulator's calculated gap), mostly too low. That missed our marks, but beat predicting no change between like cases. Against 36 measured valence offsets at insulators, HSE06 was 0.73 eV off on average (36% of their size), mostly too low. That missed our marks, but beat predicting no change between like cases. HSE06's isotropic hyperfine couplings were a median of 22% from 9 measured ones. That missed our marks, but beat predicting no change between like cases. For Si₃N₄ on the polar faces of GaN, the HSE06 barrier for holes from amorphous Si₃N₄ into GaN, at its (0001) face, is 0.10 eV (23%) over the median of 4 laboratories' measurements, which span 1.6 eV. For Si₃N₄ on the polar faces of GaN, the HSE06 barrier for holes from GaN into amorphous Si₃N₄, at its (000-1) face, is 0.51 eV (11% of the latter layer's calculated gap) under the median of 2 laboratories' measurements. At the nitride's K centre (a dangling bond on Si with three N behind it), HSE06 had the neutral's spin on that Si, as measured, at 6 of 6 sites, and the measured negative U at 2 of 6 sites (with no value at 1). The mean of its two levels was 1.22 eV too low (27% of the gap). This is no independent check. "}, {"for": ["25%: a dangling bond on N, backed by two Si, with Al₀.₂₅Ga₀.₇₅N"], "about": "Plane-wave PAW DFT, with waves that fade out about a cutoff of 510 eV and end at 561, the one k-point (¼, ¼, ¼) and 0.01 eV of Gaussian smearing. The meta-GGA r²SCAN and the screened hybrid HSE06 each relaxed all the atoms, at a fixed lattice. The learned potential PET-MAD proposed the forms. Each defect is in its lowest held charge, and a group such as OH is whole unless a note says otherwise. A layer's band edges are calculated apart, in the same functional on a k-mesh, and lined up by the potential at its inner atoms. They are the bulk material's, and lack a thin layer's confinement, though a monolayer's are those of the lone sheet. A crystal's have r²SCAN's shift from spin–orbit coupling, which nothing else has, and a glass's lie in the tails of its bands. Against 10 measured activation energies of H₂'s reaction with dangling bonds and of the H's loss, with zero-point terms, HSE06 was 0.35 eV off on average (16% of their size). That missed our marks, but beat predicting no change between like cases. The others' mean misses were: HISS 0.36 eV (17%), r²SCAN 0.39 eV (18%). At the Si and Ge of a channel, its barriers counted from H₂ in the gas were on average 0.33 eV too low (21%), and its energies to free an H atom 0.48 eV too high (18%). Some of the measured barriers count from H₂ dissolved in the oxide, which could move that first error by 0.1 eV (6%) either way. Those are all in Si, SiGe, SiC or SiO₂, and no other material's, passivant's or step's energy was checked. r²SCAN's anharmonic X–H stretches were on average 2.6% from 12 measured ones, some of them on free surfaces. That failed our check, as it did no better between like cases than predicting no change. Against 10 measured levels of dangling bonds at Si and SiC under SiO₂, HSE06 was 0.58 eV off on average (28% of the gap). That failed our check, as it did no better between like cases than predicting no change. On Si its +1/0 levels were on average 0.31 eV too low (28%), and its 0/−1 levels 0.13 eV too high (12%). On SiC those of a C adatom over a second-layer C, which may not be the measured centre, were 2.01 eV too high (62%). On the hollow site, which was tried afterwards, its +1/0 level was 0.43 eV too low (13%), and its 0/−1 level 0.92 eV too high (28%). Against 46 measured levels of main-group defects in bulk crystals, placed in the middle of such stacks' channels, HSE06 gave a value for 43, and was 0.13 eV off on average (7% of the gap). That missed our marks, but beat predicting no change between like cases. Against 24 measured levels of transition metals placed likewise, HSE06 was 0.18 eV off on average (13% of the gap). That passed our check. Against 9 measured levels in insulators, which are less surely assigned, HSE06 gave a value for 7, and was 0.54 eV off on average (8% of the insulator's calculated gap), mostly too low. That missed our marks, but beat predicting no change between like cases. Against 36 measured valence offsets at insulators, HSE06 was 0.73 eV off on average (36% of their size), mostly too low. That missed our marks, but beat predicting no change between like cases. HSE06's isotropic hyperfine couplings were a median of 22% from 9 measured ones. That missed our marks, but beat predicting no change between like cases. For Si₃N₄ on the polar faces of Al₀.₂₅Ga₀.₇₅N, the HSE06 barrier for holes from Al₀.₂₅Ga₀.₇₅N into amorphous Si₃N₄, at its (0001) face, is 0.83 eV (19% of the latter layer's calculated gap) under one laboratory's measurement. For Si₃N₄ on the polar faces of Al₀.₂₅Ga₀.₇₅N, the HSE06 barrier for electrons from Al₀.₂₅Ga₀.₇₅N into amorphous Si₃N₄, at its (0001) face, is 0.70 eV (94%) over one laboratory's measurement. At the nitride's K centre (a dangling bond on Si with three N behind it), HSE06 had the neutral's spin on that Si, as measured, at 6 of 6 sites, and the measured negative U at 2 of 6 sites (with no value at 1). The mean of its two levels was 1.22 eV too low (27% of the gap). This is no independent check. "}], "members": [{"member": "0%: a dangling bond on N, backed by two Si, with GaN", "note": "At the valence edge the capped site is only metastable, as HSE06 puts it 2.56 eV over the bare defect and a separate proton. The energies given are the capped site's, and no form with the H as a proton beside the bare defect is counted. Bare: In HSE06's charge +1 every held start rebonded, so that the defect left the site at which it was made, or spread into the glass. A level to a charge that stayed includes that rearrangement, which needn't be undone when the carrier returns. Bare: In HSE06's charge +1 the defect's rebonding has left Si221 short of a bond, about 4 Å away and 1.0 Å into the amorphous Si₃N₄ from interface 2, the N face, (000-1), of GaN under Si₃N₄. A carrier on such an atom counts as staying at the defect, but the place given and the model of the images don't follow it there. ", "HSE06": -2.15, "HISS": -2.25, "r²SCAN": -1.93}, {"member": "25%: a dangling bond on N, backed by two Si, with Al₀.₂₅Ga₀.₇₅N", "note": "At the valence edge the capped site is only metastable, as HSE06 puts it 1.62 eV over the bare defect and a separate proton. The energies given are the capped site's, and no form with the H as a proton beside the bare defect is counted. Bare: In HSE06's charge +1 every held start rebonded, so that the defect left the site at which it was made, or spread into the glass. A level to a charge that stayed includes that rearrangement, which needn't be undone when the carrier returns. Bare: In HSE06's charge +1 the defect's rebonding has left Si221 short of a bond, about 4 Å away and 1.0 Å into the amorphous Si₃N₄ from interface 2, the N face, (000-1), of Al₀.₂₅Ga₀.₇₅N under Si₃N₄. A carrier on such an atom counts as staying at the defect, but the place given and the model of the images don't follow it there. ", "HSE06": -2.15, "HISS": -2.25, "r²SCAN": -1.93}], "agreement": {"margin": 0.05, "all methods": {"on_each_member's_sign": {"agree": 2, "disagree": 0}, "on_each_pair's_order": {"agree": 0, "disagree": 0, "too_close_to_tell": 1}}, "HISS against HSE06": {"on_each_member's_sign": {"agree": 2, "disagree": 0}, "on_each_pair's_order": {"agree": 0, "disagree": 0, "too_close_to_tell": 1}, "mean_difference": -0.1, "mean_absolute_difference_as_percent_of_the_mean_size": 4.7, "mean_absolute_difference_in_changes_between_members_as_percent_of_their_mean_size": null}, "r²SCAN against HSE06": {"on_each_member's_sign": {"agree": 2, "disagree": 0}, "on_each_pair's_order": {"agree": 0, "disagree": 0, "too_close_to_tell": 1}, "mean_difference": 0.22, "mean_absolute_difference_as_percent_of_the_mean_size": 10.2, "mean_absolute_difference_in_changes_between_members_as_percent_of_their_mean_size": null}}}]}